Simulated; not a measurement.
{"formula": "Ni6Cu5Ga", "space_group": "Immm", "property": "relaxed structure and formation energy", "method": {"name": "r²SCAN", "program": "dft", "known_error": "On magnetic metals in our tests, it missed measured formation enthalpies by 0.08 eV per atom and volumes by 2% on average. Its competing phases and elements may have used any of our builds. Put on one zero, their energies agreed within 0.13 meV per atom in nine of ten, but about one magnetic run in fifty ended in another state."}, "notes": ["A learned potential took the relaxation's first steps, and DFT finished it. No distortion of lower symmetry was looked for, except any that an order of spins or orbitals brings, so the crystal may be unstable against one.", "The hull is built from a list of measured and predicted phases of these elements, in the same method. Most of those were relaxed by a learned potential and then loosely by DFT, which in a few left the potential's cell as it was.", "In our tests the cohesive energies of 22 transition metals missed by 0.4 eV per atom on average, and a compound carries its elements' errors in proportion.", "The states at the Fermi level are averaged over about 0.1 eV.", "A label such as Ni1 counts that element's sites, in the structure's order.", "The formation energy is relative to ferromagnetic fcc Ni, fcc Cu and α-Ga.", "Our list of phases has no other structure of this formula, so none was compared."], "caution": "Some of these results are doubtful; see the notes after them.", "values": {"formation_energy_eV_per_atom": -0.032, "energy_above_hull_meV_per_atom": 61, "cohesive_energy_eV_per_atom": 4.22, "band_gap_eV": 0.0, "states_at_fermi_level_per_eV_per_atom": 0.62, "unenhanced_sommerfeld_coefficient_mJ_per_K2_per_mol_of_atoms": 1.47, "density_g_per_cm3": 9.28, "volume_Å3_per_atom": 11.03, "magnetic_order": "antiferromagnetic", "kind_of_order_is_decided_in_this_method": false, "net_moment_μB_per_formula_unit": 0.0, "dimensions_of_bonding": 3, "is_polar": false, "nearest_neighbours_Å": {"Ni–Cu": 2.45, "Ni–Ga": 2.46}, "neighbours": {"Ni1": "2 Ga at 2.46 Å, 6 Cu (2 at 2.48 and 4 at 2.50 Å) and 4 Ni at 2.54 Å [cuboctahedron]", "Ni2": "7 Cu (1 at 2.45, 2 at 2.47 and 4 at 2.49 Å), 1 Ga at 2.47 Å and 4 Ni at 2.54 Å [cuboctahedron]", "Cu1": "8 Ni (4 at 2.49 and 4 at 2.50 Å) and 4 Cu at 2.52 Å [cuboctahedron]", "Cu2": "8 Ni (2 at 2.48 and 6 at 2.49 Å) and 4 Cu at 2.52 Å [cuboctahedron]", "Cu3": "8 Ni (2 at 2.45, 4 at 2.47 and 2 at 2.50 Å), 2 Cu at 2.52 Å and 2 Ga at 2.58 Å [cuboctahedron]", "Ga": "8 Ni (4 at 2.46 and 4 at 2.47 Å) and 4 Cu at 2.58 Å [cuboctahedron]"}, "shortest_distances_of_other_pairs_Å": {"Ga–Ga": 3.6}, "lowest_mixture_of_other_formulas": [{"formula": "Cu", "share_of_atoms": 0.417}, {"formula": "Ni3Ga", "space_group": "Pm-3m", "share_of_atoms": 0.333, "formation_energy_eV_per_atom": -0.278, "structure_is_from": "the Materials Project"}, {"formula": "Ni", "share_of_atoms": 0.25}], "energy_above_that_mixture_meV_per_atom": 61}, "structure": {"cell": {"a": 3.597, "b": 6.836, "c": 10.76}, "sites": [["Ni", "4g", 0, 0.2536, 0], ["Ni", "8l", 0, 0.248, 0.3335], ["Cu", "2b", 0, 0.5, 0.5], ["Cu", "4i", 0, 0, 0.1645], ["Cu", "4j", 0.5, 0, 0.328], ["Ga", "2c", 0.5, 0.5, 0]], "relaxed_in": "r²SCAN", "before_relaxation": {"source": "a calculated one from the Alexandria database", "space_group": "Immm", "cell": {"a": 3.637, "b": 6.991, "c": 10.82}, "sites": [["Ni", "4g", 0, 0.2542, 0], ["Ni", "8l", 0, 0.2478, 0.3333], ["Cu", "2b", 0, 0.5, 0.5], ["Cu", "4i", 0, 0, 0.164], ["Cu", "4j", 0.5, 0, 0.3277], ["Ga", "2c", 0.5, 0.5, 0]]}}, "notes_on_the_results": {"notes": ["The relaxed crystal is itself among the listed phases, one from Alexandria.", "The magnetic order is undecided, since the lowest states are too close to rank with confidence. DFT often gives a metal weak moments that the real one lacks, so this one's may not be real."]}, "run_times": {"relaxation_and_ground_state": ["The learned potential PET-OMat, first guess at the structure, which DFT may not use (12 atoms): 11 s on 4 vCPUs (AMD EPYC).", "r²SCAN single point, 10 runs (12 atoms): from 10 s (288 k-points, light settings) to 40 s (288 k-points, spin-polarised, light settings) on 4 vCPUs (AMD EPYC), summing to 4.5 min.", "r²SCAN single point, 24 runs: from 11 s (12 atoms, 720 k-points) to 71 s (12 atoms, 720 k-points, spin-polarised) on 16 vCPUs (AMD EPYC), summing to 13 min.", "r²SCAN relaxation, 3 runs: from 17 s (12 atoms, 300 k-points, spin-polarised, 5 steps) to 81 s (24 atoms, 360 k-points, spin-polarised, 4 steps) on 16 vCPUs (AMD EPYC), summing to 1.9 min.", "r²SCAN single point with band energies (24 atoms, 360 k-points, bands at 170 k-points, spin-polarised): 79 s on 16 vCPUs (AMD EPYC).", "Together these used 4.7 vCPU-hours."]}}